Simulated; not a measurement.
{"formula": "Ge3N4", "space_group": "P31c", "property": "Seebeck coefficient against doping and temperature", "of": {"carriers": "holes"}, "method": {"name": "Boltzmann equation at a constant relaxation time, on HSE06's bands with spin–orbit coupling, as our own script fitted them to its levels and r²SCAN's", "program": "The DFT code and BoltzTraP2 26.3.1"}, "notes": ["BoltzTraP2 interpolated the bands from 75 k-points that symmetry leaves distinct, and misses further points near the edges by about 1 meV.", "Each mass is that of one parabolic band with as many holes and the same conductivity or Seebeck coefficient.", "While one sign of carrier conducts, the coefficient depends on how the relaxation time changes with energy, and not on its length. The second set of values has scattering in proportion to the density of states, which in doped crystals missed measurements by more, nearly always falling short, and sometimes had the wrong sign.", "The highest power factor is sought among the dopings of 10¹⁷ to 10²¹ per cm³ that give the coefficient the carriers' own sign, and leave the Fermi level within 0.5 eV of the gap.", "Doping only moves the Fermi level in the static crystal's bands, which is crude at 10²¹ per cm³. Phonon drag and polarons are left out, and whether the crystal can be so doped or so heated isn't calculated.", "The remaining notes are on the crystal's structure and ground state.", "The gap in r²SCAN is typically 20 to 30% too narrow, by our tests."], "caution": "Some of these results are doubtful; see the notes after them.", "values": {"net_doping_per_cm3": [1e+18, 1e+19, 1e+20, 1e+21], "seebeck_coefficient_microvolt_per_K": {"300 K": [662, 464, 264, 52], "600 K": [694, 496, 295, 80], "900 K": [709, 510, 310, 96]}, "seebeck_coefficient_with_scattering_by_density_of_states_microvolt_per_K": {"300 K": [694, 496, 297, 79], "600 K": [726, 527, 327, 102], "900 K": [731, 533, 332, 109]}, "seebeck_coefficient_by_axis_microvolt_per_K": {"a": {"300 K": [605, 406, 203, -20], "600 K": [638, 439, 238, 54], "900 K": [706, 510, 315, 200]}, "c": {"300 K": [664, 465, 265, 52], "600 K": [695, 496, 296, 80], "900 K": [709, 510, 310, 95]}}, "conductivity_over_relaxation_time_1e18_per_ohm_m_s": {"300 K": [0.02, 0.2, 2.0, 18], "600 K": [0.019, 0.19, 1.9, 17], "900 K": [0.017, 0.17, 1.7, 15]}, "conductivity_over_relaxation_time_by_axis_1e18_per_ohm_m_s": {"a": {"300 K": [0.00065, 0.0064, 0.06, 0.19], "600 K": [0.00038, 0.0038, 0.036, 0.18], "900 K": [0.0003, 0.003, 0.029, 0.22]}, "c": {"300 K": [0.058, 0.58, 5.8, 55], "600 K": [0.055, 0.55, 5.5, 51], "900 K": [0.051, 0.51, 5.1, 46]}}, "fermi_level_below_the_valence_band_top_eV": {"300 K": [-0.15, -0.09, -0.03, 0.09], "600 K": [-0.33, -0.21, -0.09, 0.09], "900 K": [-0.52, -0.34, -0.16, 0.08]}, "conductivity_mass_in_electron_masses": {"300 K": [1.4, 1.4, 1.4, 1.5], "600 K": [1.5, 1.5, 1.5, 1.6], "900 K": [1.6, 1.6, 1.6, 1.8]}, "seebeck_mass_in_electron_masses": {"300 K": [3.7, 3.7, 3.5, 1.7], "600 K": [2.4, 2.4, 2.3, 1.4], "900 K": [1.8, 1.8, 1.7, 1.1]}, "highest_power_factor_over_relaxation_time_1e10_W_per_m_K2_s": {"300 K": 16, "600 K": 21, "900 K": 23}, "doping_at_that_power_factor_per_cm3": {"300 K": 2e+20, "600 K": 3e+20, "900 K": 4e+20}, "seebeck_coefficient_at_that_power_factor_microvolt_per_K": {"300 K": 185, "600 K": 188, "900 K": 193}, "gap_of_these_bands_eV": 3.8}, "structure": {"cell": {"a": 8.215, "c": 5.94}, "sites": [["Ge", "6c", 0.0823, 0.5115, 0], ["Ge", "6c", 0.0859, 0.8326, 0.2963], ["N", "2a", 0, 0, 0.2972], ["N", "2b", "1/3", "2/3", 0.9391], ["N", "6c", 0.0032, 0.6835, 0.0428], ["N", "6c", 0.0447, 0.3884, 0.2722]], "relaxed_in": "r²SCAN", "starting_structure": "a calculated one from the Materials Project"}, "ground_state": {"method": "r²SCAN", "program": "dft", "energy_above_hull_meV_per_atom": 0, "magnetic_order": "none"}, "notes_on_the_results": {"notes": ["The bands are r²SCAN's, corrected by a fit to HSE06's own levels at 34 k-points. Near the edges the fit misses a point that is left out of it by about 2 meV, on average.", "The bands have a gap of 3.80 eV, against a gap of 2.77 eV in r²SCAN with spin–orbit coupling.", "Within 0.3 eV of their top, the valence bands have maxima at M (one valley). Valleys with a barrier of under 15 meV between them count as one.", "The values without an axis are for grains of all orientations side by side. It can conduct under 5% as well in the plane of a and b as it does at best, so the coefficient there is of little use."], "on_the_method": {"known_error": "In our only tests with gaps over 1 eV in r²SCAN, on three oxides and TiCoSb, whose gaps reach 2.2 eV, it fell short of all 14 measured coefficients, typically by a third."}}, "run_times": {"this_property": ["r²SCAN+SOC single point with band energies, 5 runs (28 atoms, 36 k-points): from 21 s (bands at 4 k-points) to 69 s (bands at 34 k-points) on 16 vCPUs (AMD EPYC), summing to 4.6 min.", "Gaussian-process model of a hybrid's correction to the bands, 3 runs: 1 to 2 s each on 4 vCPUs (Intel Xeon), summing to 5 s.", "HSE06+SOC single point with band energies, 5 runs (28 atoms, 12 k-points, bands at 6 k-points, light settings): 3.3 to 3.7 min each on 32 vCPUs (AMD EPYC), summing to 17 min.", "BoltzTraP2, band interpolation and Boltzmann transport (28 atoms, 20 bands, 75 irreducible k-points): 8 s on 4 vCPUs (Intel Xeon).", "BoltzTraP2, band interpolation and search for valleys (28 atoms, 20 bands, 75 irreducible k-points): 3 s on 4 vCPUs (AMD EPYC).", "Together these used 11 vCPU-hours."]}}